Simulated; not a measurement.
{"formula": "C7H9N2O4P", "space_group": "P-1", "property": "orbital make-up of the electronic states", "method": {"name": "r²SCAN+rVV10, with Löwdin's projections of the states", "program": "our DFT code", "known_error": "In our tests on 61 crystals, our DFT code and VASP agreed within 0.05 eV on a centre and 1 point on a share nine times in ten, but another choice of orbitals often changes a share by 10 to 60% of itself, and typically moves a centre by 0.1 eV, or by 0.3 for an early metal's d and 0.7 for a metal's p."}, "notes": ["Our DFT code projects the states on free atoms' orbitals, made orthogonal by Löwdin's method, and our own script averages over energy, so counts and shares are approximate.", "A shell's centre is the mean energy of the middle 80% of its filled states, over all its element's atoms, and its marks are the means around their 10% and 90% points. Its count includes its share of the bonds, so a formally empty shell has one too.", "What a shell has below the lowest energy that is counted, as in the 2s bands of N, O and F, is left out, so its count can be short.", "Energies are from the valence-band top, and states are counted down to −12 eV. A shell may have gaps between its marks, so its centre is a mean and needn't be a level. Weight in a distant band can pull a mark far out, and the centre too.", "The shares of the highest filled and the lowest empty state are means over any states that are degenerate with them. Those within 0.3 eV can differ, since a flatter band nearby can outweigh that state.", "The rest of the states lies in shells that aren't named, such as most elements' outer s, or in no orbital, as between the atoms.", "The remaining notes are on the crystal's structure and ground state.", "In a crystal of molecules, the gap in r²SCAN+rVV10 was typically 35 to 45% narrower than by G₀W₀ in our tests."], "values": {"filled_shells": {"C 2p": {"electrons_per_atom": 2.8, "centre_eV": -4.28, "lower_mark_eV": -9.3, "upper_mark_eV": -0.5}, "H 1s": {"electrons_per_atom": 0.5, "centre_eV": -6.07, "lower_mark_eV": -9.3, "upper_mark_eV": -2.8}, "P 3p": {"electrons_per_atom": 1.1, "centre_eV": -5.12, "lower_mark_eV": -7.9, "upper_mark_eV": -2.4}, "O 2p": {"electrons_per_atom": 5.0, "centre_eV": -2.81, "lower_mark_eV": -7.3, "upper_mark_eV": -0.5}, "N 2p": {"electrons_per_atom": 3.7, "centre_eV": -4.94, "lower_mark_eV": -8.2, "upper_mark_eV": -1.7}}, "shares_within_0.3_eV_of_the_valence_band_top_percent": {"O 2p": 55, "C 2p": 37, "N 2p": 6, "H 1s": 1, "the rest": 1}, "shares_within_0.3_eV_of_the_conduction_band_bottom_percent": {"C 2p": 78, "N 2p": 17, "H 1s": 1, "the rest": 4}, "shares_of_the_highest_filled_state_percent": {"C 2p": 62, "O 2p": 28, "N 2p": 9, "H 1s": 1, "the rest": 1}, "shares_of_the_lowest_empty_state_percent": {"C 2p": 77, "N 2p": 18, "H 1s": 1, "the rest": 4}}, "structure": {"cell": {"a": 5.999, "b": 9.352, "c": 9.189, "alpha": 118.51, "beta": 93.75, "gamma": 101.93}, "sites": [["C", "2i", 0.0098, 0.191, 0.4018], ["C", "2i", 0.0081, 0.2438, 0.5721], ["C", "2i", 0.1357, 0.6578, 0.3452], ["C", "2i", 0.1307, 0.7594, 0.6836], ["C", "2i", 0.148, 0.0807, 0.3204], ["C", "2i", 0.2771, 0.6114, 0.4316], ["C", "2i", 0.2739, 0.6612, 0.6002], ["H", "2i", -0.0347, 0.8076, 0.8898], ["H", "2i", 0.1188, 0.2055, 0.6367], ["H", "2i", 0.1374, 0.6182, 0.214], ["H", "2i", 0.2186, 0.9461, 0.935], ["H", "2i", 0.2133, 0.7454, 0.8968], ["H", "2i", 0.2738, 0.4742, 0.958], ["H", "2i", 0.3918, 0.5364, 0.3665], ["H", "2i", 0.3824, 0.6264, 0.6699], ["H", "2i", 0.514, 0.1076, 0.7553], ["P", "2i", 0.3826, 0.2683, 0.9709], ["O", "2i", 0.2108, 0.3752, 0.977], ["O", "2i", 0.2787, 0.1553, 0.0381], ["O", "2i", 0.3835, 0.1597, 0.7753], ["O", "2i", 0.373, 0.6234, 0.9358], ["N", "2i", 0.1329, 0.8153, 0.8603], ["N", "2i", 0.2601, 0.9885, 0.2612]], "relaxed_in": "r²SCAN+rVV10", "starting_structure": "a measured one from the Crystallography Open Database"}, "ground_state": {"method": "r²SCAN+rVV10", "program": "our DFT code", "energy_above_hull_meV_per_atom": 194, "magnetic_order": "none"}, "notes_on_the_results": {"notes": ["The remaining notes are on the crystal's structure and ground state.", "Its volume ends 6% smaller than in the measured structure from which it began. The calculation leaves out thermal and zero-point expansion."]}, "run_times": {"this_property": ["Our DFT code, r²SCAN+rVV10 single point with density of states (46 atoms, 80 k-points, 490-point k-mesh for the density of states): 2.3 min on 16 vCPUs (AMD EPYC)."]}}